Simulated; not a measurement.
{"formula": "La3YFe4O12", "space_group": "Pm", "property": "band gap and magnetic moments under pressure", "method": {"name": "r²SCAN+U (U = 2.5 eV on Fe), from cells of slightly less and more volume with the shape and atoms relaxed, at 0 K", "program": "dft", "known_error": "In our tests of r²SCAN on nine mostly stiff crystals without moments, the gap's dE/d ln V was on average 1.0 eV from the measured one and its dE/dP 7 meV per GPa, though a soft crystal's error per GPa can be many times that, and those tests say nothing of a magnet's slopes."}, "notes": ["The remaining notes are on the crystal's structure and ground state.", "In our tests on oxides, the gap in r²SCAN with a U missed measured ones by 0.5 eV on average, and was about as often too wide as too narrow.", "r²SCAN+U can choose the wrong magnetic order, or give one to a crystal that really has none."], "caution": "Some of these results are doubtful; see the notes after them.", "structure": {"cell": {"a": 5.491, "b": 7.82, "c": 5.6, "beta": 90.28}, "sites": [["La", "1a", 0, 0, 0], ["La", "1a", 0.482, 0, 0.4927], ["La", "1b", 0.5008, 0.5, 0.5758], ["Y", "1b", 0.9776, 0.5, 0.0934], ["Fe", "2c", 0.4905, 0.2543, 0.0345], ["Fe", "2c", 0.9941, 0.2531, 0.539], ["O", "1a", 0.5683, 0, 0.0482], ["O", "1a", 0.9138, 0, 0.5571], ["O", "1b", 0.0713, 0.5, 0.497], ["O", "1b", 0.3842, 0.5, 0.0163], ["O", "2c", 0.2043, 0.2092, 0.2464], ["O", "2c", 0.2879, 0.21, 0.741], ["O", "2c", 0.7092, 0.2965, 0.3187], ["O", "2c", 0.7917, 0.305, 0.8344]], "relaxed_in": "r²SCAN+U (U = 2.5 eV on Fe)", "starting_structure": "a guess, made by putting other elements into another crystal's structure, and relaxing or resizing it with learned potentials"}, "values": {"gap_slope_with_pressure_meV_per_GPa": -0.4, "gap_slope_with_log_volume_eV": 0.08, "least_direct_gap_slope_with_log_volume_eV": 0.08, "log_moment_slope_with_log_volume": 0.12, "hydrostatic_bulk_modulus_GPa": 179}, "ground_state": {"method": "r²SCAN+U", "program": "dft", "energy_above_hull_meV_per_atom": 12, "band_gap_eV": 2.68, "magnetic_order": "antiferromagnetic"}, "notes_on_the_results": {"notes": ["With 2% less and more volume (steps of 0.02 in ln V), and the shape and atoms relaxed, in the same magnetic order, the pressure changes by +3.74 and −3.43 GPa, which is a bulk modulus of 179 GPa. Each 1% of volume changes a by 0.26%, b by 0.34% and c by 0.40%, and the angles too.", "The r²SCAN+U gap changes by −5 meV when squeezed and by −1 meV when stretched, so dE/d ln V is 0.08 eV and dE/dP is −0.4 meV per GPa. The two sides differ, so that slope is rough.", "The gap stays direct, so the least direct gap has nearly the same slope.", "The integral of the spin density's size, which is 0.88 μB per atom, changes by −0.24% when squeezed and by +0.22% when stretched, so d ln m/d ln V is 0.12.", "A slope of under 1 eV in the volume is within the method's error, so even its sign is unsure."]}, "run_times": {"this_property": ["r²SCAN+U relaxation in a fixed cell, 7 runs (20 atoms, 150 k-points, spin-polarised): from 73 s (2 steps) to 1.8 min (4 steps) on 16 vCPUs (AMD EPYC), summing to 11 min.", "r²SCAN+U single point with band energies, 3 runs (20 atoms, 150 k-points, spin-polarised): from 45 s (bands at 65 k-points) to 55 s (bands at 94 k-points) on 16 vCPUs (AMD EPYC), summing to 2.6 min.", "Together these used 3.6 vCPU-hours."]}}